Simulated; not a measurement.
{"step": "MoH2Cp2* → MoH2(cyclo[CCHCHCHCH])(Cp)* + H*", "covered_by": "N(CH3)2*, 6 in the cell, or 3.6 a nm²", "abbreviations": {"Cp": "cyclopentadienyl, C5H5"}, "face": "tetragonal MoSi₂(112)", "about": "Part of a network of reactions for the thermal atomic layer deposition of MoSi2 on itself. The slab was cut from the crystal at rev-vdW-DF2's lattice (a = 3.215, c = 7.867 Å), and is 8.3 Å thick, with its lowest 57% of atoms held and Si outermost. In rev-vdW-DF2 it had the lowest surface energy of 19 endings of 9 low-index faces that aren't polar, each in its smallest cell, at chemical potentials midway between those of the film's equilibria with its two neighbouring solids. In rev-vdW-DF2's tests of this slab with Cl, CO and an adatom, a finer k-mesh than the energies' moved an energy of adsorption by up to 0.02 eV (1.8%), a wider cell (where the site was the same) by 0.03 eV (2.3%), and more held layers by 0.09 eV (7.4%), where the percentages are of those energies' mean size. Its outer atoms shift off their symmetric places, in patterns that lie within 0.02 eV a cell of one another. The film is taken to be this form of the crystal, though it may grow in another, or be amorphous.", "method": "Plane-wave PAW DFT in our DFT code. rev-vdW-DF2 made the structures and vibrations, from starts that learned potentials proposed, and r²SCAN+rVV10, optB88-vdW and RPBE are single points on those structures. optB88-vdW is close kin to rev-vdW-DF2, so their agreement shows little. RPBE has no dispersion, so it binds large fragments too weakly, to the slab and to each other. A star marks what is adsorbed. Energies are electronic, with no zero-point energy unless they say so. PET-MAD ran with D3 dispersion. The slab is Mo32Si80, with its lowest 64 atoms held, in a cell of 1.65 nm² by 27.5 Å, with a dipole correction. Its k-mesh is 2×2 shifted for structures and 2×2 shifted for energies, which are extrapolated from a Gaussian smearing of 0.2 eV. Each energy had a search for lower electronic states. rev-vdW-DF2's also tested for a magnet, and the other methods have spin only where it found one. In a bond or a structure the slab's atoms are marked (s) and the layer's (l), and z is from the slab's highest atom under the layer alone. Atoms count as bonded within 1.22 times the sum of their covalent radii plus 0.1 Å, and hollows of different stacking aren't told apart. Wavenumbers are with the slab held still, so by the reduced mass the stretch of a bond to one of its atoms is too low, by up to about half where that atom is much the lighter. The layer is held still too, so the stretch of a heavy atom's bond to one of its light atoms can be several times too low. The layer's copies are spectators, and whatever the equation names is added to them. Every structure has that same count, which stay whole on the slab but are arranged anew, and its energy is taken against the layer alone, as its own search arranged it, which needn't be the lowest way. What is added can squeeze the spectators into the rest of a small cell, which can cost more than on a wide face at this coverage. Only a metal atom that is added, bare or in a complex, may bond to spectators, and not if one of its ligands is their like. Any other bond to one counts as another species, and so as another step. Whether such a layer would form, or last at a process's temperature, isn't tested here. Each reactant and product is at its lowest found, in a cell of its own with the whole layer. But MoH2Cp2* was sought by landing the free molecule, so a lower form may lie behind a barrier. A path may pass through such a form, and the values still count from the given one.", "the_layer_alone_in_rev-vdW-DF2": {"copies_by_their_bonds": {"N to 1 Si": 6}}, "search": "The learned potential PET-MAD began 18 scans and 40 guesses with the bonds half made, tried tops in 160 further arrangements of the spectators, and refined the lowest. DFT tried 3 of its lowest paths, and a lower one may exist. Moves between sites, of the spectators too, are taken to be faster than the step.", "known_errors": ["Against 15 barriers of small molecules on Ru, Rh, Ir and NiAl, derived from measurements (three are those of functionals that match molecular beams, one of them RPBE), the mean absolute error was 0.41 eV (46% of the mean size) in rev-vdW-DF2, 0.50 (55%) in r²SCAN+rVV10, 0.35 (39%) in optB88-vdW and 0.16 (18%) in RPBE. On average rev-vdW-DF2 put the 7 from the gas 0.56 eV (77%) too low, the 5 splittings on the surface 0.29 eV (31%) too low and the 3 recombinations 0.28 eV (22%) too high. In rev-vdW-DF2, 29 differences between them of over 0.2 eV (0.87 on average) were 58% off, and 86% had the right sign. So rev-vdW-DF2 missed our pass mark (0.2 eV and 25%, with differences under 50% off and 85% right in sign). RPBE met it. Trends between faces are barely tested. No measured case had a halogen, a precursor or a large ligand, or was on Mo or a silicide.", "In all 26 whole reactions that were checked against tabulated enthalpies (of metal halides, carbonyls and RuO₄), all four methods put the way from the gaseous precursor to the film too far uphill, by a mean 1.6 to 1.9 eV a molecule (47% to 57% of the mean size). Their spread doesn't show this error, and how it's shared among the steps is unknown.", "That check is of clean faces. Among spectators only two values were checked, water's binding among O on Ru and CO's barrier to burning among O on Rh (with 0.44 of a layer, against the measured 0.5), and the mean absolute error was 0.18 eV (20% of the mean size) in rev-vdW-DF2, 0.33 (37%) in r²SCAN+rVV10, 0.18 (21%) in optB88-vdW and 0.27 (30%) in RPBE. These are too few for a pass.", "A lower arrangement may exist. A fragment that is no step's reactant has seldom had such a start.", "Of 161 random states and tops on covered faces, a search twice as long from another seed found one lower by over 0.1 eV for 29 (18%), by 1.12 eV at most, and only a higher one for 25. It found one for 1 of the 2 that had none.", "In 14 random cases with no spin in the narrower cells, VASP's r²SCAN+rVV10 gave the saddles' heights over their two ends within 0.008 eV of this program's on average (1.0% of their mean size), and 0.04 eV at worst."], "outcome": "The top is a saddle that was converged on DFT's forces, with a negative curvature along its mode. DFT relaxations from its two sides gave the structures before and after it. Those could stop at 0.05 eV/Å, so either may be a shelf and no true minimum.", "top_above_the_reactants_eV": {"covered": {"rev-vdW-DF2": 1.38, "r²SCAN+rVV10": 1.36, "optB88-vdW": 1.56, "RPBE": 1.82, "range": "0.46 eV, 30% of their mean size (0.20 eV without RPBE)"}, "clean": {"rev-vdW-DF2": 1.29, "r²SCAN+rVV10": 1.29, "optB88-vdW": 1.3, "RPBE": 1.61}}, "top_above_the_free_molecule_eV": {"covered": {"rev-vdW-DF2": 0.9, "r²SCAN+rVV10": 0.65, "optB88-vdW": 0.87, "RPBE": 4.01, "range": "3.36 eV, 209% of their mean size (0.25 eV without RPBE)", "signs": "agree"}, "clean": {"rev-vdW-DF2": -0.05, "r²SCAN+rVV10": -0.16, "optB88-vdW": -0.1, "RPBE": 1.51}}, "rise_of_the_top_from_the_clean_face_eV": {"rev-vdW-DF2": 0.95, "r²SCAN+rVV10": 0.81, "optB88-vdW": 0.97, "RPBE": 2.51, "range": "1.70 eV, 130% of their mean size (0.16 eV without RPBE)", "signs": "agree"}, "rates": {"about": "By transition-state theory, at kT/h over the highest in free energy of the top and the two sides, with no tunnelling, diffusion or count of equivalent paths. Where two fragments meet, a constant is per site, and is to be multiplied by both coverages. The adsorbate's atoms vibrate harmonically on a rigid slab, with imaginary modes and those under 50 cm⁻¹ raised to that, which understates the entropy of what is loosely bound. They leave out the layer's own vibrations and the entropy of its arrangements. The products apart have no energy here, so no rise to them is counted.", "°C": [200, 300, 400], "forward": {"rev-vdW-DF2_zero_point_change_to_the_top_eV": -0.07, "rev-vdW-DF2_prefactor_over_the_top_at_300_°C_per_s": "4.9e+11", "log10_rate_constant_per_s": {"rev-vdW-DF2": [-2.3, 0.2, 1.9], "r²SCAN+rVV10": [-2.0, 0.4, 2.1], "optB88-vdW": [-4.1, -1.4, 0.6], "RPBE": [-6.9, -3.7, -1.4], "range": [4.9, 4.1, 3.5], "range_without_RPBE": [2.1, 1.8, 1.5]}}, "from_the_gas": {"about": "Of an ideal gas that is trapped at every collision, and then either leaves or takes this step, on 15 sites a nm². It assumes a free way to where the path begins, which may be a ready hole in the layer, so the real chance may be orders of magnitude lower.", "collisions_per_site_and_s_at_10_Pa": [5300.0, 4900.0, 4500.0], "log10_chance_per_collision_if_the_way_in_is_free": {"rev-vdW-DF2": [-15.7, -14.0, -12.8], "r²SCAN+rVV10": [-13.0, -11.8, -10.9], "optB88-vdW": [-15.4, -13.7, -12.5], "RPBE": [-48.9, -41.4, -36.1], "range": [35.9, 29.6, 25.2], "range_without_RPBE": [2.7, 2.2, 1.9]}}}, "in_rev-vdW-DF2": {"apart": {"MoH2Cp2*": "H to 1 Si"}, "along_the_path": {"before": {"eV_against_the_top_on_the_structures_mesh": -1.19, "parting_C16–H17_Å": 1.09, "bonded": "H to 1 Si"}, "top": {"eV_against_the_top_on_the_structures_mesh": 0.0, "parting_C16–H17_Å": 1.21, "bonded": "Mo to 1 Si; C to 1 Mo; H to 1 Mo"}, "after": {"eV_against_the_top_on_the_structures_mesh": -0.68, "parting_C16–H17_Å": 2.36, "bonded": "Mo to 1 Si; C to 1 Mo and 1 Si; H to 1 Mo and 1 Si"}}, "at_the_top": {"bonds_to_the_slab_Å": {"Mo1–Si(s)": [2.67], "C16–Mo(s)": [2.6], "H17–Mo(s)": [1.86]}, "own_bonds_Å": {"Mo1–C2": 2.3, "Mo1–C4": 2.29, "C2–C4": 1.44, "Mo1–C6": 2.34, "C4–C6": 1.42, "Mo1–C8": 2.33, "C6–C8": 1.42, "Mo1–C10": 2.32, "C2–C10": 1.42, "C8–C10": 1.43, "Mo1–C12": 2.29, "Mo1–C14": 2.3, "C12–C14": 1.42, "Mo1–C16": 2.32, "C14–C16": 1.45, "C16–H17": 1.21, "Mo1–C18": 2.26, "C16–C18": 1.46, "Mo1–C20": 2.26, "C12–C20": 1.43, "C18–C20": 1.42, "Mo1–H22": 1.7, "Mo1–H23": 1.7}, "bader_charge_e": 0.11, "bader_charges_e": {"Mo1": 1.2, "C2": -0.13, "C4": -0.14, "C6": -0.11, "C8": -0.13, "C10": -0.13, "C12": -0.13, "C14": -0.09, "C16": -0.26, "C18": -0.14, "C20": -0.14}, "work_function_eV": {"the_layer_alone": 3.75, "with_it": 2.86}, "wavenumbers_cm-1": "86i 66 82 90 98 128 143 160 169 320 337 368 376 385 432 461 552 585 599 603 617 650 747 783 808 814 819 825 827 832 840 847 876 893 920 942 952 982 992 1008 1024 1044 1051 1052 1071 1112 1173 1238 1273 1309 1349 1356 1378 1388 1405 1413 1436 1710 1805 1818 3066 3114 3122 3129 3133 3136 3147 3167 3171", "to_the_nearest_spectators_Å": ["H15–H(l) 2.16", "C18–H(l) 2.33", "H7–H(l) 2.35"], "structure_Å": "Mo1 0.00 0.00 2.57; C2 2.04 0.20 3.62; H3 2.70 -0.65 3.73; C4 2.01 1.11 2.51; H5 2.61 1.07 1.61; C6 1.02 2.09 2.76; H7 0.77 2.91 2.09; C8 0.41 1.79 4.01; H9 -0.41 2.34 4.48; C10 1.05 0.62 4.55; H11 0.80 0.14 5.49; C12 -1.24 -1.60 3.64; H13 -0.90 -2.04 4.58; C14 -0.95 -2.08 2.35; H15 -0.40 -2.98 2.10; C16 -1.57 -1.21 1.36; H17 -2.31 -1.71 0.56; C18 -2.21 -0.15 2.12; H19 -2.79 0.67 1.69; C20 -2.02 -0.40 3.51; H21 -2.40 0.21 4.33; H22 1.01 -1.11 1.77; H23 -0.53 1.13 1.42; Si(s) 0.23 -0.27 -0.08; Mo(s) -1.70 -1.66 -1.19; H(l) 1.37 -4.23 2.01; H(l) -4.55 -0.21 2.19; H(l) -0.34 4.60 3.28"}}, "notes": ["MoH2Cp2* is bound differently on the clean face (Mo to 1 Si; H to 1 Si), so the two faces' values are of unlike states.", "In RPBE the reactant lies above the free molecule at this structure, so barriers and rates from that state mean little there."], "doubts": ["Some of these results are doubtful; see the notes after them."], "notes_on_the_results": {"doubts": ["In rev-vdW-DF2 1 of 4 starts of MoH2Cp2* on the clean face didn't stay as they were. The lowest of those became MoHCp2* + H*, 0.60 eV below the given state, which may be short-lived.", "The clean face's top moves an atom of the slab by 0.78 Å, so it doesn't simply lie on the face as that was cut."]}, "run_times": ["a search for a fragment's layers with the learned potential PET-MAD (229 atoms): 10,271 s on 16 vCPUs (AMD EPYC).", "anneals by molecular dynamics, and relaxations with a learned potential, and not DFT (166 atoms): 111 s on one shared H100.", "relaxations with a learned potential, and not DFT (166 atoms): 2 s on one shared H100.", "rev-vdW-DF2 relaxation of a slab in our DFT code, 4 runs (166 atoms): 361 to 443 s each on 16 vCPUs (AMD EPYC).", "rev-vdW-DF2 single point on a slab in our DFT code, with a search for lower electronic states, 4 runs (166 to 189 atoms): 38 to 684 s each on 16 vCPUs (AMD EPYC, Intel Xeon).", "a search for a fragment's poses with the learned potential PET-MAD (135 atoms): 1,533 s on 16 vCPUs (AMD EPYC).", "a search for a step's saddles with the learned potential PET-MAD, 2 runs (135 to 189 atoms): 2,318 to 6,813 s each on 16 vCPUs (AMD EPYC).", "a search for a fragment's poses among spectators with the learned potential PET-MAD (189 atoms): 2,960 s on 16 vCPUs (Intel Xeon).", "rev-vdW-DF2 search for a saddle and its ends in our DFT code, with the learned potential PET-MAD choosing the steps (189 atoms): 3,425 s on 16 vCPUs (Intel Xeon).", "r²SCAN+rVV10 single point on a slab in our DFT code, with a search for lower electronic states, 2 runs (166 to 189 atoms): 119 to 444 s each on 16 vCPUs (AMD EPYC, Intel Xeon).", "optB88-vdW single point on a slab in our DFT code, with a search for lower electronic states, 2 runs (166 to 189 atoms): 47 to 131 s each on 16 vCPUs (AMD EPYC, Intel Xeon).", "RPBE single point on a slab in our DFT code, with a search for lower electronic states, 2 runs (166 to 189 atoms): 31 to 71 s each on 16 vCPUs (AMD EPYC, Intel Xeon).", "rev-vdW-DF2 force constants of an adsorbate by finite differences in our DFT code, 4 runs (189 atoms): 1,319 to 2,032 s each on 16 vCPUs (AMD EPYC, Intel Xeon)."]}